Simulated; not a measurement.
{"formula": "KCrO2", "space_group": "R-3m", "property": "electric field gradients and quadrupole couplings", "method": {"name": "r²SCAN+U (U = 1 eV on Cr)", "program": "dft", "known_error": "In our tests on 74 crystals, none a known magnet or with a U, 83 quadrupole couplings lay typically 10% from the measured ones, but small ones can be far off, and in four salts with nearly degenerate d orbitals Fe's Mössbauer splittings were mostly 1.6 to 3 times too large."}, "notes": ["The gradients are for atoms at rest. Vzz is the tensor's principal value of largest size. A coupling is the size of eQVzz/h, for the isotope's tabulated quadrupole moment Q (Stone, IAEA, INDC(NDS)-0833, 2021).", "The remaining notes are on the crystal's structure and ground state.", "In our tests on oxides, the gap in r²SCAN with a U missed measured ones by 0.5 eV on average, and was about as often too wide as too narrow.", "r²SCAN+U can choose the wrong magnetic order, or give one to a crystal that really has none."], "caution": "The crystal's structure or ground state is in some doubt; see the notes after the results.", "values": {"sites": {"K": {"Vzz_1e21_V_per_m2": -7.52, "asymmetry": 0.01, "Vzz_axis": "along c", "isotope": "39K", "quadrupole_coupling_size_MHz": 11.0, "highest_NQR_line_MHz": 5.48}, "Cr": {"Vzz_1e21_V_per_m2": 1.59, "asymmetry": 0.1, "isotope": "53Cr", "quadrupole_coupling_size_MHz": 5.77, "highest_NQR_line_MHz": 2.89}, "O": {"Vzz_1e21_V_per_m2": -2.41, "asymmetry": 0.0, "isotope": "17O", "quadrupole_coupling_size_MHz": 1.49, "highest_NQR_line_MHz": 0.448}}}, "structure": {"cell": {"a": 3.055, "c": 17.85}, "sites": [["K", "3a", 0, 0, 0], ["Cr", "3b", 0, 0, 0.5], ["O", "6c", 0, 0, 0.2236]], "relaxed_in": "r²SCAN+U (U = 1 eV on Cr)", "starting_structure": "a measured one from the Crystallography Open Database"}, "ground_state": {"method": "r²SCAN+U", "program": "dft", "energy_above_hull_meV_per_atom": 0, "magnetic_order": "antiferromagnetic"}, "notes_on_the_results": {"notes": ["Among the atoms of K, Vzz lies along 2 different directions.", "The gradients are those of the magnetic state, whose order, uneven filling of the orbitals or slight distortion can give a site a gradient or an asymmetry that the structure's symmetry forbids. Where it makes a site's atoms differ, the largest is given. Vzz runs from −2.41 to −2.33 at O. An NQR line leaves out the hyperfine field of that order, which would split it.", "The remaining notes are on the crystal's structure and ground state.", "The lowest calculated mixture of competing phases rests on the fitted energy of Cr, with which that metal's compounds are usually off by 0.1 eV for each of its atoms, and seldom by over 0.3. Alloys and other metal-rich compounds of Cr are left out in r²SCAN+U, and one of them might lower the mixture."]}, "run_times": {"this_property": ["r²SCAN+U single point with electric field gradients (16 atoms, 400 k-points, spin-polarised): 17 s on 16 vCPUs (AMD EPYC)."]}}